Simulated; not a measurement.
{"formula": "Pb10O4(BO3)3I3", "space_group": "Cc", "property": "band gap", "method": {"name": "HSE06, without phonons or spin–orbit coupling, but for the values that name the coupling", "program": "dft", "known_error": "In our tests on ten halides of Tl or Pb, HSE06 without spin–orbit coupling missed the measured gap by 0.3 eV on average, either way."}, "notes": ["The change that spin–orbit coupling makes to the gap is from HSE06 made self-consistent with it.", "HSE06's band edges weren't searched for again with the coupling, so its gap with that may really be narrower.", "In our tests on five halides of Tl or Pb, HSE06's gap with the coupling was 0.4 to 1.0 eV narrower than the measured one.", "Coordinates of k are in the reciprocal axes of the conventional cell."], "caution": "The crystal's structure or ground state is in some doubt; see the notes after the results.", "structure": {"cell": {"a": 16.91, "b": 9.132, "c": 17.2, "beta": 115.8}, "sites": [["Pb", "4a", 0, 0.0266, 0], ["Pb", "4a", 0.0603, 0.4706, 0.7936], ["Pb", "4a", 0.112, 0.3203, 0.598], ["Pb", "4a", 0.1708, 0.0317, 0.8902], ["Pb", "4a", 0.183, 0.2535, 0.2318], ["Pb", "4a", 0.2559, 0.3537, 0.4518], ["Pb", "4a", 0.2971, 0.3353, 0.829], ["Pb", "4a", 0.3696, 0.2508, 0.0576], ["Pb", "4a", 0.388, 0.0422, 0.4056], ["Pb", "4a", 0.4342, 0.3377, 0.6867], ["B", "4a", 0.0276, 0.2526, 0.3884], ["B", "4a", 0.0812, 0.0854, 0.7088], ["B", "4a", 0.4743, 0.0881, 0.592], ["O", "4a", 0.0159, 0.3611, 0.1768], ["O", "4a", 0.0361, 0.2088, 0.4692], ["O", "4a", 0.0362, 0.1281, 0.6232], ["O", "4a", 0.0733, 0.0568, 0.2333], ["O", "4a", 0.0945, 0.3234, 0.3798], ["O", "4a", 0.1344, 0.182, 0.7697], ["O", "4a", 0.1969, 0.4644, 0.3169], ["O", "4a", 0.2539, 0.1524, 0.3647], ["O", "4a", 0.3045, 0.1418, 0.927], ["O", "4a", 0.3659, 0.442, 0.9638], ["O", "4a", 0.4248, 0.1816, 0.5272], ["O", "4a", 0.4499, 0.2751, 0.8181], ["O", "4a", 0.483, 0.0575, 0.0737], ["I", "4a", 0.1544, 0.353, 0.0073], ["I", "4a", 0.273, 0.048, 0.638], ["I", "4a", 0.3992, 0.35, 0.2862]], "relaxed_in": "r²SCAN", "starting_structure": "a measured one from the Crystallography Open Database"}, "values": {"band_gap_eV": 3.3, "gap_type": "indirect", "valence_top_at": "zone-boundary point k = (0.5, 0.5, 0)", "conduction_bottom_at": "Γ", "least_direct_gap_eV": 3.37, "least_direct_gap_at": "Γ", "band_gap_with_spin_orbit_eV": 2.98, "least_direct_gap_with_spin_orbit_eV": 3.09}, "ground_state": {"method": "r²SCAN", "program": "dft", "energy_above_hull_meV_per_atom": 4, "band_gap_eV": 2.76, "band_gap_with_spin_orbit_eV": 2.5, "magnetic_order": "none"}, "notes_on_the_results": {"notes": ["The remaining notes are on the crystal's structure and ground state.", "The ground state's band edges weren't searched for again with spin–orbit coupling, so its gap with that may be too wide."]}, "run_times": {"this_property": ["HSE06 single point with band energies, 2 runs (58 atoms): 1.7 min (4 k-points, bands at 3 k-points) and 2.1 min (3 k-points, bands at 2 k-points) on 32 vCPUs (Intel Xeon).", "HSE06+SOC single point with band energies (58 atoms, 3 k-points, bands at 2 k-points): 13 min on 32 vCPUs (Intel Xeon).", "Together these used 8.9 vCPU-hours."]}}